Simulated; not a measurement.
{"formula": "RbMnPuSe3", "space_group": "P2_1/m", "property": "effective masses", "method": {"name": "r²SCAN+rVV10 without spin–orbit coupling or phonons, as the bare bands' conductivity masses, averaged over each edge's carriers at 300 K", "program": "The DFT code and BoltzTraP2 26.3.1", "known_error": "We have no test on magnets or on bands as narrow as its electrons', whose masses depend strongly on the functional, and whose real carriers often hop as small polarons."}, "notes": ["A carrier's mass is the harmonic mean over directions.", "The distance to the next band is the least at one k-point, among the states within 0.1 eV of the edge.", "The moments are held in their order, which a real crystal may have lost at 300 K. Another order, even of nearly the same energy, can halve or double a heavy mass.", "Values are capped at 50 mₑ. A heavier mass is only rough, and the interpolation's noise can make it far too light.", "In reality an actinide's 5f bands are much changed by spin–orbit coupling and by correlation, which are left out, so the figures for any edge that is made of them are only a rough guide.", "The remaining notes are on the crystal's structure and ground state.", "A partly filled 5f shell has several states in r²SCAN, and a calculation can end in one that is up to 0.1 eV per atom above the lowest, with another gap and another ranking of the magnetic orders.", "r²SCAN puts the filled 5f levels of plutonium too high and the empty ones too low, so the real gap may be much wider than r²SCAN's.", "r²SCAN+rVV10 can choose the wrong magnetic order, or give one to a crystal that really has none."], "caution": "Some of these results are doubtful; see the notes after them.", "values": {"electron_mass_mₑ": 16, "electron_masses_by_direction_mₑ": {"along b": 5.2, "across that direction": "over 50"}, "electron_density_of_states_mass_mₑ": 14, "effective_density_of_conduction_states_at_300_K_per_cm3": 1.3e+21, "distance_to_the_next_conduction_band_of_its_spin_eV": 0.0, "hole_mass_mₑ": 1.4, "hole_masses_by_direction_mₑ": {"along b": 0.45, "at 6° from c": "over 50", "at 6° from the normal to the bc plane": "over 50"}, "hole_density_of_states_mass_mₑ": 3.4, "effective_density_of_valence_states_at_300_K_per_cm3": 1.6e+20, "distance_to_the_next_valence_band_of_its_spin_eV": 0.21}, "structure": {"cell": {"a": 9.216, "b": 4.276, "c": 9.8, "beta": 107.14}, "sites": [["Rb", "2e", 0.2063, 0.25, 0.2365], ["Mn", "2e", 0.0808, 0.25, 0.601], ["Pu", "2e", 0.6719, 0.25, 0.1436], ["Se", "2e", 0.1123, 0.25, 0.8604], ["Se", "2e", 0.5349, 0.25, 0.839], ["Se", "2e", 0.8024, 0.25, 0.4662]], "relaxed_in": "r²SCAN+rVV10", "starting_structure": "a calculated one from the Alexandria database"}, "ground_state": {"method": "r²SCAN+rVV10", "program": "dft", "energy_above_hull_meV_per_atom": 21, "magnetic_order": "antiferromagnetic"}, "notes_on_the_results": {"notes": ["Electrons: 5.22 mₑ along b and over 2900 across that direction, with a harmonic mean of 15.6. Their density-of-states mass, with all bands and valleys, is 13.6 mₑ. Two bands of one spin meet at the edge, to within 5 meV.", "Holes: 0.45 mₑ along b, 1700 at 6° from c and 6700 at 6° from the normal to the bc plane, with a harmonic mean of 1.36. Their density-of-states mass, with all bands and valleys, is 3.41 mₑ. At the edge's own wavevector, the next band of its spin lies 0.27 eV lower. Among the states within 0.1 eV of the edge, that vertical distance falls to about 0.21 eV.", "The gap of these bands, 0.65 eV, is well under HSE06's, 2.10, so their edges may be other states than the real ones, or have other shapes.", "The magnetic cell is twice as large as the crystal's primitive cell. That folds the bands, so the next band can be the same one, brought from another wavevector.", "The remaining notes are on the crystal's structure and ground state.", "The ground state's moments on plutonium are the spins alone, without the orbital moments that spin–orbit coupling brings. The real moments on plutonium, and their order, may be quite different, or they may vanish.", "The ground state's band edges weren't searched for again with spin–orbit coupling, so its gap with that may be too wide."]}, "run_times": {"this_property": ["r²SCAN+rVV10 single point with band energies, 7 runs (24 atoms, 60 k-points, spin-polarised): from 6.7 min (bands at 2 k-points) to 16 min (bands at 320 k-points) on 16 vCPUs (Intel Xeon), summing to 78 min.", "BoltzTraP2, band interpolation and Boltzmann transport (24 atoms, 18 bands, 449 irreducible k-points): 16 s on 4 vCPUs (AMD EPYC).", "Together these used 21 vCPU-hours."]}}